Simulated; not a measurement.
{"formula": "Rb3Ca2NpS6", "space_group": "C2/m", "property": "magnetic ground state among collinear orders", "method": {"name": "r²SCAN+rVV10", "program": "dft", "known_error": "On compounds of Ce, Yb and the actinides in our tests, it told rightly whether a magnet has a net moment or is an antiferromagnet in 29 of 41, and gave moments to 30 of 43 that have no magnetic order."}, "notes": ["The moments are spins alone, and a site's is that within a sphere whose radius is about 0.4 of its atom's shortest bond.", "A label such as S1 counts that element's sites, in the structure's order.", "The values with spin–orbit coupling rest on a further run, with no atom moved and the spins started along c. All the others leave it out. A small change in an actinide's spin doesn't show that the coupling matters little.", "A partly filled 5f shell has several states in r²SCAN, and a calculation can end in one that is up to 0.1 eV per atom above the lowest, with another gap and another ranking of the magnetic orders.", "The moments on neptunium are the spins alone, without the orbital moment, which opposes the spin and is usually as large or larger. The real moments on neptunium, and their order, may be quite different, or they may vanish.", "r²SCAN puts the filled 5f levels of neptunium too high and the empty ones too low, so the real gap may be much wider than r²SCAN's."], "caution": "Some of these results are doubtful; see the notes after them.", "structure": {"cell": {"a": 7.109, "b": 12.22, "c": 7.913, "beta": 107.11}, "sites": [["Rb", "2a", 0, 0, 0], ["Rb", "4g", 0, 0.3264, 0], ["Ca", "4h", 0, 0.166, 0.5], ["Np", "2d", 0, 0.5, 0.5], ["S", "4i", 0.254, 0, 0.695], ["S", "8j", 0.2208, 0.3449, 0.693]], "relaxed_in": "r²SCAN+rVV10", "starting_structure": "a calculated one from the Alexandria database"}, "values": {"magnetic_order": "ferromagnetic", "kind_of_order_is_decided_in_this_method": false, "net_moment_μB_per_formula_unit": 2.0, "magnetisation_T": 0.071, "site_moments_μB": {"Np": 2.39, "S1": -0.08, "S2": -0.08}, "with_spin_orbit": {"sizes_of_spin_moments_μB": {"Np": 2.19}, "net_spin_moment_μB_per_formula_unit": 1.89}, "without_it_on_the_same_k_points": {"sizes_of_spin_moments_μB": {"Np": 2.39}, "net_spin_moment_μB_per_formula_unit": 2.0}, "list_of_orders": [{"order": "spins opposed in half of the Np–Np pairs at 7.07 Å and none at 7.91 Å", "energy_meV_per_magnetic_atom": -33}, {"order": "spins opposed in half of the Np–Np pairs at 7.07 Å and all at 7.91 Å", "energy_meV_per_magnetic_atom": -33}, {"order": "spins opposed in all of the Np–Np pairs at 7.07 Å and all at 7.91 Å", "energy_meV_per_magnetic_atom": -33}, {"order": "spins opposed in all of the Np–Np pairs at 7.07 Å and none at 7.91 Å", "energy_meV_per_magnetic_atom": -33}, {"order": "parallel spins", "energy_meV_per_magnetic_atom": 0}]}, "ground_state": {"method": "r²SCAN+rVV10", "program": "dft", "energy_above_hull_meV_per_atom": 18}, "notes_on_the_results": {"notes": ["By their coarse meshes of k-points, the list's energies can be several meV off.", "The magnetic order is undecided, since the lowest states are too close to rank with confidence. One of them has opposed spins and no net moment, and the values are for another.", "No state is clearly lower than this one, of those found from seven collinear starts. The list's distances and energies, per Np, are from rougher runs with fewer k-points, on the structure relaxed from parallel spins. With the full k-points, and relaxed only where that promised a gain, the best other state (spins opposed in half of the pairs at 7.07 Å and all at 7.91 Å) lies 0.1 meV per Np lower. That is so slight that parallel spins are shown by convention. The list leaves out further states, from 0.0 up.", "The rougher runs and the final ones disagree by far more than their k-points explain, so they probably reached different fillings of the orbitals. So the differences from parallel spins in the list aren't couplings of the spins, and the order is in doubt."]}}